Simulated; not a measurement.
{"formula": "Pd6AuIn", "space_group": "C2/m", "property": "optical response and colour of a metal", "method": {"name": "r²SCAN", "program": "dft", "known_error": "In our tests on 21 metals, its reflectance near 633 nm missed the measured one by 4 percentage points in the median, but by 19 to 28 in copper, TiN and AuAl₂, and in an earlier test by 38 in VN."}, "notes": ["The spectrum is that of independent particles, without local fields or spin–orbit coupling. The free electrons' damping isn't calculated, but taken as 0.1 eV. The transitions between bands are smeared by 0.1 eV, and their lifetimes, which would smooth peaks and dips, are left out.", "A reflectance is a flat surface's at normal incidence, and the colour is that of its mirror reflection in daylight. They and ε are means over polarisations. The film is free-standing and has that mean ε, and the sunlight is AM1.5G. The sphere is far smaller than the wavelength, and a value for a range is a mean over photon energy.", "The lowest plasmon is taken as the first energy at which ε₁ rises through zero with an ε₂ under 2, or under 5 if that zero is sharp."], "caution": "The crystal's structure or ground state is in some doubt; see the notes after the results.", "values": {"unscreened_plasma_energy_of_free_electrons_eV": 5.03, "least_unscreened_plasma_energy_over_polarisations_eV": 4.59, "polarisation_of_plasmon_and_onset": "in the direction in which the crystal conducts best", "lowest_plasmon_eV": null, "interband_onset_eV": null, "reflectance_percent": {"450 nm": 56, "550 nm": 60, "633 nm": 65, "650 nm": 65}, "permittivity_at_633_nm": {"ε1": -9.8, "ε2": 18}, "interband_ε2": {"0.5 eV": 55, "0.75 eV": 42, "1 eV": 36, "1.25 eV": 32, "1.5 eV": 26, "2 eV": 17, "3 eV": 10, "5 eV": 5.3}, "plasmonic_quality_−ε1/ε2_at_633_nm": 0.53, "colour_CIELAB": {"L*": 82, "a*": 2, "b*": 5, "C*": 5}, "sunlight_absorbed_by_an_opaque_piece_percent": 34, "daylight_through_a_10_nm_film_percent": 27, "width_of_hyperbolic_range_eV": 0.0, "absorption_of_a_small_sphere_in_water_um2_per_um3": {"400 to 700 nm": 19, "700 to 1350 nm": 4.4}, "mean_interband_ε2_from_800_to_2500_nm": 37}, "structure": {"cell": {"a": 8.911, "b": 3.983, "c": 7.926, "beta": 116.45}, "sites": [["Pd", "4i", 0.2488, 0, 0.8748], ["Pd", "4i", 0.2507, 0, 0.3738], ["Pd", "4i", 0.4984, 0, 0.7491], ["Au", "2a", 0, 0, 0], ["In", "2c", 0, 0, 0.5]], "relaxed_in": "r²SCAN", "starting_structure": "a guess, made by putting other elements into another crystal's structure, and relaxing or resizing it with learned potentials"}, "ground_state": {"method": "r²SCAN", "program": "dft", "energy_above_hull_meV_per_atom": 0, "magnetic_order": "none"}, "notes_on_the_results": {"notes": ["The free electrons' plasma energy is 5.03 eV (5.3 along b, 5.2 along c and 4.6 perpendicular to the bc plane). The plasmon is given for light polarised in the direction in which the crystal conducts best. That polarisation's ε₁ first rises through zero at 6.61 eV, but with an ε₂ of 3.4 that is too damped to count as a plasmon. With such a loss a zero counts only if its width is under a fifth of its energy, and this one's width is 6.29 eV. That polarisation has no plasmon up to 24 eV.", "For light polarised in the direction in which the crystal conducts best, the ε₂ of the transitions between bands is already over 1 at 0.3 eV, the lowest energy that is looked at, so no onset is given.", "At 633 nm, depending on the polarisation, the reflectance runs from 63 to 66%, a contrast of 3 points.", "The absorption of a small sphere of it in water has no strong, clear peak between 0.5 and 5 eV, but rises to 84 μm² per μm³ by 5 eV. The sphere's plasmon needs ε₁ near −3.5 and a small ε₂.", "From 6.62 eV to 7.00 eV, ε₁ is negative for one polarisation and positive for another. But to count as hyperbolic it has to be larger in size than ε₂ in both, and no such range is 0.05 eV wide. Within that stretch it comes nearest at 6.80 eV, where ε is −0.13 + 3.3i at 4° from c and 0.13 + 3.5i nearly perpendicular to the bc plane.", "The remaining notes are on the crystal's structure and ground state.", "Learned potentials relaxed some other structures of this formula and put them higher, and DFT didn't calculate them, so one may still be lower."]}, "run_times": {"this_property": ["r²SCAN single point with independent-particle optics (8 atoms, 480 k-points, 240-point k-mesh for the optics, 141 bands, k·p interpolation between the k-points): 3.2 min on 4 vCPUs (AMD EPYC)."]}}